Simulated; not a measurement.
{"reaction": "[WO₂Cl(OH)₃]²⁻ + Cl⁻ + H⁺ ⇌ [WO₂Cl₂(OH)₂]²⁻ + H₂O", "what": "Exchange of hydroxide, oxide or water for Cl⁻, and a proton, to give W(VI) with 2 × chloride, at a net charge of −2", "ligand": {"name": "chloride", "as_a_neutral_molecule": "HCl", "SMILES_without_its_movable_protons,_and_with_its_donors_numbered": "[Cl-:1]"}, "about": "An equilibrium in water at 25 °C and infinite dilution, of the sort that decides what wet etches, cleans and polishes dissolve and keep in solution. A complex here has one central atom, and is given in its lowest form found, with whatever number of bound waters that has. Ions and ligands are crossed to fill series, so many of these species would really precipitate, polymerise or react further, or form too slowly to be seen, and none of that is considered.", "series": ["Exchange of hydroxide, oxide or water for Cl⁻, and a proton, to give M(VI) with 2 × chloride, at a net charge of −2", "Exchange of hydroxide, oxide or water for L, with a charge of −1, and a proton, to give W(VI) with 2 × L, at a net charge of −2", "Exchange of hydroxide, oxide or water for Cl⁻, and a proton, to give W(VI) with n × chloride, at a net charge of −2", "Exchange of hydroxide, oxide or water for Cl⁻, and a proton, to give W(VI) with 2 × chloride, at a net charge of q"], "method": {"solvent": "There are two models of the water, both inside a continuum. The fuller one gives each solute 12 explicit outer waters, beyond any that are bound to its centre. The other has no outer waters. The continuum has no hydrogen bonds, and hydrates small or highly charged ions too weakly, so without outer waters a reaction that neutralises charge is often too favourable by many powers of ten.", "structures": "The learned potential OrbMol-v2, with a cheap continuum and corrections from DFT, searched the number of bound waters, the donors, the protons' places, the shape and the conformation. The lowest forms were then relaxed in B3LYP-D4 by PySCF, in C-PCM water with SMD's radii, with def2-SVP on H to F, def2-TZVP on heavier atoms (less the main groups' f functions), and diffuse functions on N, chalcogens and halogens. They were ranked by their free energy in ωB97M-V, the main method, less 8 kJ/mol for each bound water, which is our estimate of its gain from outer waters. The lowest was given outer waters, as were any close second and any likely form with one or two more bound waters, which may last only among outer ones. The lowest of those was then taken, by that method and the potential's vibrations, or by DFT's own where those were in doubt. It's used in every method. The model with no outer waters uses the form from which that cluster was begun, which needn't be its own lowest. Except under its clusters, a species is described below as it is with no outer waters.", "outer_waters": "The learned potential searched about 250 arrangements of the outer waters on that form, and B3LYP-D4 relaxed the whole of the likeliest cluster in which the solute keeps its protons and ligands. Its vibrations are from one-sided differences of DFT's forces, less the potential's estimate of their anharmonic error. A solute X has the chemical potential of X(H₂O)₁₂, less that of (H₂O)₁₂ at a twelfth of the liquid's concentration. One minimum so stands for the liquid's many arrangements. Bound waters may come off as it relaxes, which leaves more than 12 outer ones, and those further ones are subtracted at water's own chemical potential. The solute's conformation isn't searched again among the waters, so it may keep an inner hydrogen bond that they would really open. A free ligand, or an ion with only water's ligands, usually has the mean of two or three independent searches. Any CCSD(T) value with outer waters is ωB97M-V's, plus what CCSD(T) changes in the reaction without them, in which each proton is for this counted as H₃O⁺ less H₂O. There is none if a species has another form among the waters.", "free_energies": "All methods share the terms for nuclear motion: a rigid rotor with B3LYP-D4's unscaled harmonic vibrations, from differences of its forces, with Grimme's free-rotor entropy for modes under about 100 cm⁻¹. Small imaginary wavenumbers, which waters' nearly free turns often give, count as real. The terms include the spin's multiplicity and the symmetry number, which for a complex and its clusters is that of its donors on the nearest ideal polyhedron, halved if it's chiral and its ligand isn't. A linear complex has the whole molecule's, if that is larger. Other forms, conformers and orbital degeneracy aren't counted. Solutes are at 1 mol/L, and water is the pure liquid.", "stand_ins": "So it searched again, with a closed-shell element standing in for the centre, for the forms and outer waters of [WO₂Cl(OH)₃]²⁻, and for the forms and outer waters of [WO₂Cl₂(OH)₂]²⁻. DFT relaxed both results with the real element, and the second was taken if it was clearly lower or a new form.", "energies": "Final energies are single points by PySCF, in the def2-TZVPD basis with density fitting, in SMD's continuum of water at 25 °C, with SMD18's radii for Br and I and at least 2 Å for each metal. Elements past Kr have def2's scalar-relativistic core potentials, and there is no other relativity, no spin–orbit coupling and no counterpoise correction. The second continuum is C-PCM, with 1.2 times the van der Waals radii (1.32 Å for H, and at least 2.4 Å for metals) and no surface tensions. The values in a vacuum are on the same structures. There most ions with two or more negative charges don't bind their last electrons, which only the basis holds in. CCSD(T) is a composite estimate of its basis limit in a vacuum, with ωB97M-V's solvation energy added: Hartree–Fock in quadruple zeta, MP2's correlation extrapolated from triple and quadruple zeta (both by PySCF), and Psi4's DLPNO-CCSD(T) less its local MP2 in triple zeta, with its normal cut-offs, but for a tight one on pairs and looser ones on triples. The bases are jun-cc-pV(n+d)Z for H, B to F and Al to Cl, cc-pwCVnZ for the d block, and aug-cc-pwCVnZ less its highest diffuse shell for the heavier p block, with core potentials from Cu on. The d block's outer cores and the heavier p block's d shells are correlated, and other cores are frozen. On 14 small reactions of ours, the local approximation was 0.014 eV (0.6% of their mean size) from canonical CCSD(T) on average, and at most 0.04 eV (3%), and bound every complex a little too weakly. The local approximation can err more for a metal's oxo ions than for other species. On seven such reactions it was within 0.04 eV of canonical CCSD(T) for four, and off by 1.0, 2.2 and 2.3 powers of ten for the rest, the last being for HMnO₄'s pKa with no outer waters, which it puts at −2.0 against the canonical −4.3 (about 50% off).", "water": "With outer waters, a water molecule's chemical potential is the step from (H₂O)₁₂ to (H₂O)₁₃, by the means of about 16 searches of each. Without them, it's that of one molecule in the continuum, at 55.34 mol/L.", "protons": "With outer waters, the proton's chemical potential is calculated, as the step from (H₂O)₁₂ to H⁺(H₂O)₁₂. Without them it isn't calculated: its hydration free energy is −1112.5 kJ/mol, which Tissandier and colleagues derived from measurements (as given by Kelly, Cramer and Truhlar, J. Phys. Chem. B 111, 408).", "properties": "Charges, spins and Wiberg's bond orders are of ωB97M-V's orbitals in SMD, in intrinsic atomic orbitals that are built on the free atoms' Hartree–Fock orbitals. The frontier levels are that calculation's too, where the lowest empty one is often a diffuse state, and the dipole is about the centre of mass.", "tests": "Of 464 species that were searched again with twice the starts, 13 came out over 14 kJ/mol lower with outer waters, which is 2.5 powers of ten in a constant, and 13 as much higher. The largest fall was 25 kJ/mol. Of 925 searches of outer waters on ions that had several, 1 ended over 25 kJ/mol above their middle one, or the lower of two. Such a stray is left out, but wouldn't be noticed in a complex with a ligand, which nearly always has only one. In 189 reactions with no outer waters, ωB97M-V/def2-QZVPPD was 2.9 kJ/mol from the main method on average (4.2% of their free energies' mean size). In 189 reactions with no outer waters, ωB97M-V by Psi4 was 0.9 kJ/mol from the main method on average (1.3% of their free energies' mean size).", "runs": "The runs below include those on rival forms, whose warnings needn't apply to the forms that are used."}, "no_value_with_outer_waters": "No cluster of [WO₂Cl(OH)₃]²⁻ lasted in DFT: in 5 attempts, a ligand came off the centre.", "results": [{"model": "with no outer waters", "equation": "[WO₂Cl(OH)₃]²⁻ + Cl⁻ + H⁺ ⇌ [WO₂Cl₂(OH)₂]²⁻ + H₂O", "known_error": "We found too few measured constants of this sort to check it. As a rough guide, this is the check of our binding constants. Against 553 binding constants that were measured, or follow from measured constants, ωB97M-V's values with no outer waters were 9.3 powers of ten off on average (185% of their mean size), with a mean error of +9.3.", "log₁₀ K of exchange": {"ωB97M-V": 9.1, "PBE0-D3(BJ)": 12.4, "r²SCAN-D4": 10.9, "LC-ωPBE-D3(BJ)": 12.3, "CCSD(T)": 12.8}, "agreement": "The 5 methods agree in sign, and span 3.7, or 41% of ωB97M-V's value. They share the structures and the model of the water, whose errors aren't in that spread.", "in_another_continuum": {"ωB97M-V in C-PCM": 8.1}}], "free_energy's_parts_kJ_per_mol": {"ωB97M-V energy in a vacuum": -1505.5, "ωB97M-V SMD solvation": 295.2, "the protons' cited hydration": 1112.5, "B3LYP-D4 nuclear motion, with spin and symmetry": 45.8, "total with no outer waters": -52.0}, "species": [{"species": "[WO₂Cl(OH)₃]²⁻", "spin": "singlet", "coordination_number": 6, "shape": "distorted octahedral", "opposite_each_other": ["Cl and O", "O and OH", "OH and OH"], "bonds_to_the_centre": [{"donor": "Cl", "B3LYP-D4_lengths_Å": [2.899], "ωB97M-V_bond_orders": [0.21]}, {"donor": "O", "B3LYP-D4_lengths_Å": [1.744, 1.767], "ωB97M-V_bond_orders": [1.6, 1.52]}, {"donor": "OH", "B3LYP-D4_lengths_Å": [1.982, 1.994, 2.044], "ωB97M-V_bond_orders": [0.68, 0.67, 0.56]}], "ωB97M-V_charges_e": {"W": 2.02, "Cl": -0.8, "OH, on average": -0.54, "O, on average": -0.8}, "most_positive_proton": {"on": "O", "ωB97M-V_charge_e": 0.386, "B3LYP-D4_bond_length_Å": 0.969}, "ωB97M-V_levels_eV": {"highest filled": -9.392, "lowest empty": 0.913}, "ωB97M-V_dipole_D": 3.25, "ωB97M-V_SMD_solvation_energy_kJ_per_mol": -834.6, "CCSD_T1_diagnostic": 0.0213, "B3LYP-D4_zero_point_energy_kJ_per_mol": 120.1, "symmetry_number": 1, "searched": {"relaxations by the learned potential": 528, "constitutions ranked by DFT": 19, "forms that DFT began to relax": 13}, "other_forms": [{"form": "[WO₃Cl(OH)]²⁻", "spin": "singlet", "shape": "trigonal bipyramidal", "donors": {"Cl": 1, "OH": 1, "O": 3}, "free_energy_above_it_with_no_outer_waters_kJ_per_mol": {"ωB97M-V": 9.4, "PBE0-D3(BJ)": 5.0, "r²SCAN-D4": 12.1, "LC-ωPBE-D3(BJ)": 8.8}}]}, {"species": "Cl⁻", "spin": "singlet", "ωB97M-V_most_negative_donor's_charge_e": -1.0, "ωB97M-V_levels_eV": {"highest filled": -8.9, "lowest empty": 2.17}, "ωB97M-V_dipole_D": 0.0, "ωB97M-V_SMD_solvation_energy_kJ_per_mol": -269.7, "CCSD_T1_diagnostic": 0.0066, "B3LYP-D4_zero_point_energy_kJ_per_mol": 0.0, "symmetry_number": 1, "its_clusters_with_outer_waters": [{"hydrogen_bonds_given_to_the_outer_waters": 0, "hydrogen_bonds_taken_from_them": 4, "ωB97M-V_charge_on_them_e": -0.25, "ωB97M-V_chemical_potential_less_that_with_no_outer_waters_kJ_per_mol": -32.2}, {"hydrogen_bonds_given_to_the_outer_waters": 0, "hydrogen_bonds_taken_from_them": 4, "ωB97M-V_charge_on_them_e": -0.27, "ωB97M-V_chemical_potential_less_that_with_no_outer_waters_kJ_per_mol": -30.5}, {"hydrogen_bonds_given_to_the_outer_waters": 0, "hydrogen_bonds_taken_from_them": 4, "ωB97M-V_charge_on_them_e": -0.26, "ωB97M-V_chemical_potential_less_that_with_no_outer_waters_kJ_per_mol": -31.9}]}, {"species": "[WO₂Cl₂(OH)₂]²⁻", "spin": "singlet", "coordination_number": 6, "shape": "distorted octahedral", "opposite_each_other": ["Cl and O", "Cl and O", "OH and OH"], "bonds_to_the_centre": [{"donor": "Cl", "B3LYP-D4_lengths_Å": [2.718, 2.718], "ωB97M-V_bond_orders": [0.3, 0.3]}, {"donor": "O", "B3LYP-D4_lengths_Å": [1.744, 1.744], "ωB97M-V_bond_orders": [1.6, 1.6]}, {"donor": "OH", "B3LYP-D4_lengths_Å": [1.957, 1.958], "ωB97M-V_bond_orders": [0.74, 0.74]}], "ωB97M-V_charges_e": {"W": 1.95, "Cl, on average": -0.75, "O, on average": -0.75, "OH, on average": -0.48}, "most_positive_proton": {"on": "O", "ωB97M-V_charge_e": 0.387, "B3LYP-D4_bond_length_Å": 0.971}, "ωB97M-V_levels_eV": {"highest filled": -9.245, "lowest empty": 0.825}, "ωB97M-V_dipole_D": 1.49, "ωB97M-V_SMD_solvation_energy_kJ_per_mol": -778.3, "CCSD_T1_diagnostic": 0.0208, "B3LYP-D4_zero_point_energy_kJ_per_mol": 89.6, "symmetry_number": 2, "searched": {"relaxations by the learned potential": 528, "constitutions ranked by DFT": 22, "forms that DFT began to relax": 12}, "B3LYP-D4_harmonic_wavenumbers_cm⁻¹": "110 113 134 147 152 195 230 255 286 291 333 378 389 561 589 742 777 863 938 3747 3751", "B3LYP-D4_atoms_Å": "W 0.000 0.000 0.000; Cl -1.321 -1.409 1.912; Cl -1.217 -1.792 -1.642; O 0.912 0.557 -1.378; O -1.755 0.808 -0.314; O 0.441 1.147 1.238; O 1.215 -1.491 0.366; H -2.320 0.260 -0.882; H 0.860 -2.104 1.031", "its_clusters_with_outer_waters": [{"hydrogen_bonds_given_to_the_outer_waters": 2, "hydrogen_bonds_taken_from_them": 9, "ωB97M-V_charge_on_them_e": -0.34, "B3LYP-D4_bonds_to_the_centre_Å": {"Cl": [2.713, 2.83], "O": [1.744, 1.758], "OH": [1.913, 1.926]}, "ωB97M-V_chemical_potential_less_that_with_no_outer_waters_kJ_per_mol": -3.4}], "the_first_cluster's_B3LYP-D4_atoms_Å": "W 0.000 0.000 0.000; Cl -2.099 -1.336 1.082; Cl -0.902 -1.397 -2.290; O 1.274 0.658 -1.018; O -1.419 1.147 -0.576; O 0.315 0.732 1.551; O 0.803 -1.723 0.309; H -1.569 1.316 -1.542; H 0.441 -2.602 0.023; O -1.595 1.567 -3.282; H -1.438 0.611 -3.398; H -0.691 1.967 -3.329; O -0.053 -4.077 -0.699; H 0.806 -4.271 -1.153; H -0.567 -3.585 -1.366; O 0.973 -0.724 3.847; H 0.550 -1.590 3.642; H 0.821 -0.195 3.034; O 3.200 -0.414 -2.678; H 2.517 0.000 -2.102; H 2.708 -1.121 -3.156; O -0.939 0.497 5.375; H -0.217 0.028 4.882; H -1.256 -0.147 6.026; O 2.407 -4.313 -1.937; H 2.171 -3.778 -2.725; H 2.867 -3.659 -1.359; O 3.443 -2.201 -0.411; H 2.547 -1.969 -0.073; H 3.566 -1.587 -1.164; O -2.824 0.873 3.335; H -2.169 0.733 4.056; H -2.585 0.214 2.653; O 0.942 2.582 -3.028; H 1.628 2.294 -3.673; H 1.087 1.987 -2.260; O 1.638 -2.397 -3.834; H 1.488 -2.441 -4.791; H 0.785 -2.093 -3.444; O -0.386 -3.046 3.123; H -0.986 -3.346 3.823; H -0.968 -2.589 2.475; O 3.024 1.576 -4.605; H 2.724 1.147 -5.421; H 3.169 0.833 -3.968"}], "run_times": ["a search by a learned potential (OrbMol-v2, with a cheap continuum), with single points by B3LYP-D4 in C-PCM water in PySCF, 3 runs (3 to 13 atoms): 18 to 124 s each on 8 vCPUs (AMD EPYC).", "relaxation of the likeliest forms by B3LYP-D4 in C-PCM water, in PySCF, 5 runs (9 to 13 atoms): 45 to 248 s each on 8 vCPUs (AMD EPYC).", "a search by a learned potential (OrbMol-v2, with a cheap continuum), with single points and forces by B3LYP-D4 in C-PCM water in PySCF, 2 runs (12 to 13 atoms): 114 to 122 s each on 8 vCPUs (AMD EPYC, Intel Xeon).", "a search by a learned potential (OrbMol-v2, with a cheap continuum and a closed-shell stand-in for the centre), with single points by B3LYP-D4 in C-PCM water in PySCF, 2 runs (12 to 13 atoms): 92 to 106 s each on 8 vCPUs (AMD EPYC).", "a search by a learned potential (OrbMol-v2, with a cheap continuum and a closed-shell stand-in for the centre), with single points and forces by B3LYP-D4 in C-PCM water in PySCF, 2 runs (12 to 13 atoms): 125 to 140 s each on 8 vCPUs (AMD EPYC, Intel Xeon).", "relaxation of the likeliest forms by B3LYP-D4 in C-PCM water, in PySCF (3 atoms): 17 s on 4 vCPUs (AMD EPYC).", "vibrations by B3LYP-D4 in C-PCM water, in PySCF, 4 runs (3 to 10 atoms): 5 to 294 s each on 4 vCPUs (AMD EPYC).", "def2-TZVPD single points in PySCF, in four functionals in SMD water, and in ωB97M-V also in C-PCM and a vacuum, 7 runs (1 to 10 atoms): 9 to 277 s each on 4 vCPUs (AMD EPYC).", "a search for forms with more bound waters by a learned potential (OrbMol-v2, with a cheap continuum), with single points by B3LYP-D4 in C-PCM water in PySCF, 2 runs (12 to 13 atoms): 32 to 63 s each on 8 vCPUs (AMD EPYC).", "a search of outer waters by a learned potential (OrbMol-v2, with a cheap continuum), 5 runs (37 to 46 atoms): 419 to 826 s each on 32 vCPUs (AMD EPYC).", "relaxation with outer waters by B3LYP-D4 in C-PCM water, in PySCF, 7 runs (37 to 46 atoms): 310 to 1,615 s each on 16 vCPUs (AMD EPYC, Intel Xeon).", "a search of outer waters by a learned potential (OrbMol-v2, with a cheap continuum), with a closed-shell stand-in for the centre, 2 runs (45 to 46 atoms): 494 to 1,397 s each on 32 vCPUs (AMD EPYC, Intel Xeon).", "single point by B3LYP-D4 in C-PCM water, in PySCF (1 atoms): 11 s on 4 vCPUs (AMD EPYC).", "vibrations with outer waters by B3LYP-D4 in C-PCM water, in PySCF, 5 runs (37 to 45 atoms): 642 to 2,697 s each on 32 vCPUs (AMD EPYC).", "def2-TZVPD single points in PySCF, in three functionals in SMD water, 3 runs (37 atoms): 535 to 639 s each on 8 vCPUs (AMD EPYC, Intel Xeon).", "def2-TZVPD single points in PySCF, in three functionals in SMD water (45 atoms): 844 s on 16 vCPUs (Intel Xeon)."]}